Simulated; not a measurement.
{"formula": "ScSI", "space_group": "Pmmn", "property": "relaxed structure and ground state", "method": {"name": "HSEsol", "program": "dft", "in_general": "The crystal is relaxed with density functional theory in a plane-wave PAW code, using HSEsol, a hybrid of PBEsol with a quarter of exact exchange at short range, with spin. DFT starts from a learned potential's guess (PET-MAD or PET-OMat) where that lies near the starting structure, and from the starting structure too where the guess goes far. A few collinear magnetic orders are tried wherever a moment survives, and the relaxation keeps the starting symmetry unless such an order lowers it. All this is at 0 K, for perfectly ordered crystals, without zero-point energy, spin–orbit coupling, a Hubbard U or long-range dispersion forces. Here r²SCAN relaxes each crystal first and searches its magnetic orders. HSEsol then relaxes it again on a coarser k-mesh, and its energy is corrected to the usual mesh by the change that r²SCAN shows between the two. In HSE06, where we tested it, that leaves an error of about 2 meV per atom in an insulator, and up to 20 in a metal. Where both functionals give a crystal no moments and a gap of over 0.15 eV, and r²SCAN shows that the coarser mesh displaces its structure, that is corrected in the same way.", "caveats": ["Spin–orbit coupling, which is left out, may narrow this gap. In our tests on 207 iodides, pooled over methods from PBE and r²SCAN to hybrids and G₀W₀, it took 0.2 eV off the gap in the median, and up to 0.5.", "HSEsol keeps HSE06's screening length, which HSE06's authors chose partly by its agreement with 13 solids' measured band gaps, and this crystal may have been among them."]}, "structure": {"origin_choice": 2, "cell": {"a": 3.869, "b": 5.038, "c": 9.192}, "sites": [["Sc", "2a", 0.25, 0.25, 0.1092], ["S", "2b", 0.25, 0.75, 0.0731], ["I", "2b", 0.25, 0.75, 0.6624]], "relaxed_in": "HSEsol", "starting_structure": "a calculated one, made by putting other elements into a structure from the Materials Project or the Crystallography Open Database and relaxing it with the learned potential PET-OMat", "before_relaxation": {"space_group": "Pmmn", "origin_choice": 2, "cell": {"a": 3.927, "b": 5.105, "c": 10.147}, "sites": [["Sc", "2a", 0.25, 0.25, 0.0992], ["S", "2b", 0.25, 0.75, 0.0671], ["I", "2b", 0.25, 0.75, 0.6909]]}}, "values": {"volume_Å3_per_atom": 29.86, "density_g_per_cm3": 3.78, "formation_energy_eV_per_atom": -1.879, "band_gap_eV": 2.64, "least_direct_gap_eV": 2.72, "magnetic_order": "none"}, "notes_on_the_results": {"notes": ["Relaxed ScSI: space group Pmmn, 6 atoms in the primitive cell, 29.86 Å³ per atom, 3.78 g/cm³", "Neighbours: Sc has 4 S (2 at 2.54 and 2 at 2.56 Å) and 2 I at 2.85 Å [ScS₄I₂ octahedron, angles 85 to 98°]. S has 4 Sc (2 at 2.54 and 2 at 2.56 Å). I has 2 Sc at 2.85 Å (85° apart). The shortest Sc–Sc distance is 3.76 Å.", "The strongest bonds, judged by their lengths, form layers, and the shortest contact between those is I–I at 4.36 Å.", "DFT ends in this structure both from the starting structure and from a learned potential's guess. Those two relaxations were in r²SCAN, from whose result HSEsol went on.", "Formation energy: −1.879 eV per atom, from hcp Sc (space group P6_3/mmc, ferromagnetic in the lowest state that our search found in HSEsol, unlike the real metal), orthorhombic S₈ (space group Fddd) and solid I₂ (space group Cmce).", "Magnetism: no moments.", "r²SCAN had relaxed the crystal to 31.14 Å³ per atom.", "Band gap (HSEsol): 2.64 eV, indirect, from Γ to a point near k = (0.25, 0, 0.5). The least direct gap is 2.72 eV, at Γ. Spin–orbit coupling, which is left out, may narrow this gap. In our tests on 207 iodides, pooled over methods from PBE and r²SCAN to hybrids and G₀W₀, it took 0.2 eV off the gap in the median, and up to 0.5. On this structure r²SCAN's gap is 2.05 eV, from Γ to a point near k = (0.17, 0, 0.5), and its least direct gap is 2.08 eV. Here k is in the reciprocal axes of the conventional cell."]}, "run_times": {"this_calculation": ["r²SCAN single point, 4 runs (6 atoms): from 3 s (24 k-points) to 6 s (210 k-points) on 4 vCPUs (AMD EPYC), summing to 20 s.", "r²SCAN relaxation, 4 runs (6 atoms): from 6 s (36 k-points, 6 steps) to 19 s (210 k-points, 4 steps) on 4 vCPUs, summing to 40 s.", "HSEsol relaxation (6 atoms, 24 k-points, 8 steps): 1.9 min on 16 vCPUs (AMD EPYC).", "r²SCAN single point with band energies, 3 runs (6 atoms, 60 k-points): from 3 s (bands at 7 k-points) to 7 s (bands at 85 k-points) on 4 vCPUs (AMD EPYC), summing to 15 s.", "HSEsol single point with band energies (6 atoms, 64 k-points, bands at 4 k-points): 35 s on 16 vCPUs (AMD EPYC).", "Together these used 45 vCPU-minutes."]}}